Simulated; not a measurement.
{"formula": "Rb3TaTe2Se2", "space_group": "Fmm2", "property": "relaxed structure and formation energy", "method": {"name": "r²SCAN+rVV10", "program": "dft"}, "notes": ["A learned potential took the relaxation's first steps, and DFT finished it. No distortion of lower symmetry was looked for, except any that an order of spins or orbitals brings, so the crystal may be unstable against one.", "The values with spin–orbit coupling rest on a further run, with no atom moved. All the others leave it out.", "The hull is built from a list of measured and predicted phases of these elements, in the same method. Most of those were relaxed by a learned potential and then loosely by DFT, which in a few left the potential's cell as it was.", "In our tests the cohesive energies of 22 transition metals missed by 0.4 eV per atom on average, and a compound carries its elements' errors in proportion.", "A label such as Rb1 counts that element's sites, in the structure's order.", "The formation energy is relative to bcc Rb, bcc Ta, trigonal Te and trigonal Se.", "Our list of phases has no other structure of this formula, so none was compared.", "The gap in r²SCAN+rVV10 is typically 20 to 30% too narrow, by our tests."], "structure": {"cell": {"a": 11.045, "b": 12.858, "c": 8.756}, "sites": [["Rb", "4a", 0, 0, 0], ["Rb", "8b", 0.25, 0.25, 0.0943], ["Ta", "4a", 0, 0, 0.5138], ["Te", "8c", 0, 0.1716, 0.3465], ["Se", "8d", 0.1745, 0, 0.6727]], "relaxed_in": "r²SCAN+rVV10", "before_relaxation": {"source": "a calculated one from the Open Quantum Materials Database", "space_group": "Fmm2", "cell": {"a": 11.369, "b": 13.064, "c": 8.879}, "sites": [["Rb", "4a", 0, 0, 0], ["Rb", "8b", 0.25, 0.25, 0.1012], ["Ta", "4a", 0, 0, 0.5183], ["Te", "8c", 0, 0.1701, 0.3516], ["Se", "8d", 0.1711, 0, 0.6762]]}}, "values": {"formation_energy_eV_per_atom": -1.135, "energy_above_hull_meV_per_atom": 29, "cohesive_energy_eV_per_atom": 3.79, "band_gap_eV": 1.94, "gap_is_direct": true, "least_direct_gap_eV": 1.94, "density_g_per_cm3": 4.54, "volume_Å3_per_atom": 38.86, "magnetic_order": "none", "formation_energy_with_spin_orbit_eV_per_atom": -1.133, "band_gap_with_spin_orbit_eV": 1.85, "least_direct_gap_with_spin_orbit_eV": 1.85, "dimensions_of_bonding": 3, "is_polar": true, "nearest_neighbours_Å": {"Ta–Se": 2.38, "Ta–Te": 2.65, "Rb–Se": 3.39}, "neighbours": {"Rb1": "4 Se (2 at 3.45 and 2 at 3.90 Å), 4 Te (2 at 3.75 and 2 at 4.43 Å), 1 Ta at 4.26 Å and 4 Rb at 4.32 Å [RbSe₄Te₄ triangular dodecahedron]", "Rb2": "2 Se at 3.39 Å and 4 Te (2 at 3.65 and 2 at 3.68 Å)", "Ta": "2 Se at 2.38 Å (108° apart) and 2 Te at 2.65 Å [TaSe₂Te₂ tetrahedron]", "Te": "1 Ta at 2.65 Å and 6 Rb (5 at 3.65 to 3.75 and 1 at 4.43 Å)", "Se": "1 Ta at 2.38 Å and 4 Rb (2 at 3.39, 1 at 3.45 and 1 at 3.90 Å)"}, "lowest_mixture_of_other_formulas": [{"formula": "Rb3TaSe4", "space_group": "Pnma", "share_of_atoms": 0.5, "formation_energy_eV_per_atom": -1.35, "structure_is_by_analogy": true}, {"formula": "Rb3TaTe4", "space_group": "Pnma", "share_of_atoms": 0.5, "formation_energy_eV_per_atom": -0.977, "structure_is_by_analogy": true}], "energy_above_that_mixture_meV_per_atom": 29}, "notes_on_the_results": {"notes": ["The relaxed crystal is itself among the listed phases, one from OQMD.", "No moments survive from a start with parallel spins.", "The band gap is direct, at the zone-boundary point k = (0, 0, 1). Here k is in the reciprocal axes of the conventional cell."], "on_the_method": {"known_error": "On compounds with a large volume per atom in our tests, it missed measured formation enthalpies by 0.06 eV per atom and volumes by 1.7% on average. Its competing phases and elements may have used any of our builds. Put on one zero, their energies agreed within 0.13 meV per atom in nine of ten, but about one magnetic run in fifty ended in another state."}}, "run_times": {"relaxation_and_ground_state": ["The learned potential PET-MAD, first guess at the structure, which DFT may not use (8 atoms): 14 s on 4 vCPUs (Intel Xeon).", "r²SCAN+rVV10 single point, 2 runs (8 atoms): 9 s (3×3×3 k-mesh) and 12 s (32 k-points, spin-polarised) on 4 vCPUs (AMD EPYC).", "r²SCAN+rVV10 relaxation (8 atoms, 32 k-points, 7 steps): 26 s on 4 vCPUs (AMD EPYC).", "r²SCAN+rVV10 relaxation (8 atoms, 147 k-points, 2 steps): 10 s on 16 vCPUs (AMD EPYC).", "r²SCAN+rVV10 single point with band energies, 2 runs (8 atoms, 32 k-points): 14 s (bands at 4 k-points) and 28 s (bands at 51 k-points) on 4 vCPUs (AMD EPYC).", "r²SCAN+rVV10+SOC single point with band energies (8 atoms, 3×3×3 k-mesh, bands at 9 k-points): 10 s on 16 vCPUs (AMD EPYC).", "Together these used 12 vCPU-minutes."]}}